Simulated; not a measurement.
{"film": "amorphous In–Ga–Zn oxide (In:Ga:Zn = 1:2:1)", "defect": "one added H", "method": "Plane-wave PAW DFT in VASP 6.6.1, with the potentials In_d, Ga_d_GW, Zn, O and H, at 450 eV, in a periodic amorphous cell of about 72 metal atoms, made self-consistent at the one k-point (¼, ¼, ¼). Each run begins with a rough one in PBEsol, which in a charged cell gives a BRMIX warning, as it starts from neutral atoms. Every run is a single point at a structure that r²SCAN relaxed in our DFT code, in a cell that a learned potential had quenched. A defect's structure is a minimum from a search about one site. It needn't be the lowest there, nor its charge the stable one. The cell has one defect for about 100 O, and a uniform background cancels any charge. Its O are matched to the perfect film's by the least movement, which also names any vacant site, and a distance from the defect is from the nearest of that site and its H. r²SCAN and LAK are meta-GGAs, and HSE06 is a screened hybrid. A shift is a core electron's binding energy, as XPS sees it, less its element's mean in the perfect cell. An initial-state shift has no hole, and is that of the depth of r²SCAN's 1s level, for the metals too. A shift with the hole comes from the cost in total energy of taking an electron from one atom's O 1s, In 3d, Ga 2p or Zn 2p shell and out of the cell, while the valence electrons relax, without spin, and the atoms and the other core electrons are held. That cost less the 1s level's depth is set against its mean over eight O, or two atoms of that metal, drawn at random from the perfect cell, and the difference is added to the initial-state shift. A defect's cell is aligned with the perfect one on the levels of the half of the atoms that lie furthest from the defect. The atoms described are any hydroxyl's O, the nearest metal to any H on metal and, where electrons are trapped, the nearby metal or pair of metals whose spheres gain most s electrons in r²SCAN. Beside an H, those must also match the metals that hold the electrons in our DFT code. If that leaves no O or no metal, the most changed one is added, which is that within 4 Å whose 1s level the defect moves most, up or down. In, Ga and Zn count as bonded to O within 2.65, 2.35 and 2.5 Å, and to H within 2.45, 2.2 and 2.25, and H to O within 1.3.", "film's_making": "The film is modelled by 8 cubic, periodic and stoichiometric cells of 171 atoms, with no surface and no hydrogen of their own. A learned potential cooled each from a melt, at 10 K/ps from 1,900 to 700 K, at no pressure. r²SCAN relaxed the cells to zero pressure, though a cube keeps a shear stress of about 1 GPa, and aged them: it put a vacancy (neutral, and +2) or a proton at each O, or a hydride beside each metal atom, relaxed, undid that and relaxed again, and kept any form that was over 0.04 eV lower with no O–O or metal–metal bond. A wider search can still find lower ones. A sputtered or ALD film isn't made so, and its structure may differ.", "known_errors": "An initial-state shift can have the wrong sign beside a defect: in our first 450 or so defects, r²SCAN's hole added 0.4 to 1.0 eV at a hydroxyl, and took 0.3 to 1.0 eV from a metal with trapped electrons, 0.2 ± 0.1 from a hydride's metal and 0.1 ± 0.2 from an O beside a vacancy. Beside a charged defect that was alone, with no free carriers, the shifts would be roughly 0.2 eV higher for each positive charge and lower for each negative one, which can be 100% of them, and that isn't added. The few drawn atoms leave the zero of the shifts with a hole unsure by about 0.04 eV, or 8% of a shift of 0.5 eV. In five defects' cells, a cutoff of 600 eV or four k-points moved r²SCAN's shifts by at most 0.01 eV, or 2% of their mean size. Between gases, such shifts were within about 5% of those of PySCF with all electrons, though each metal had only two or three gases. No larger cell was tried, and no second code has repeated a film.", "lab_check": "Against hydroxyls' measured O 1s shifts in eight crystalline hydroxides and oxyhydroxides, r²SCAN's were 14% (0.16 eV) off on average, mostly too small, which passes our bar of 25%. LAK's and HSE06's were 12% off. In amorphous InGaZnO₄, ZnGa₂O₄ and ZnAl₂O₄, seven separations of O 1s from a metal's line, less the same in that metal's own oxide, were 92% (0.23 eV) off in r²SCAN, which misses that bar, though the sources themselves scatter by 0.1 to 0.3 eV. The shifts of metal–metal bonds in GaSe and InSe had the right sign and were 33% too small, but are too few for a test. No shift at a vacancy or a hydride was checked.", "series": "XPS shifts: added H atoms in amorphous In–Ga–Zn oxide (In:Ga:Zn = 1:2:1)", "cell": {"name": "cell 5, site 163", "atoms_with_no_defect": "In18 Ga36 Zn18 O99", "side_Å": 13.03, "film's_density_g/cm³": 5.66}, "charge": "+1", "hydrogen_is": "a hydroxyl", "atoms_within_4_Å_of_the_defect_or_described_below,_by_their_numbers_in_this_cell,_xyz_in_Å": "H 171: 0.00 0.00 0.00; O 86: -0.08 0.63 -0.73; O 140: 0.37 -0.50 2.11; Ga 32: -0.80 -0.08 -2.37; Ga 28: 1.30 1.99 -0.83; Zn 59: 1.72 -1.83 1.49; In 15: 0.68 1.53 2.50; O 141: 0.49 -1.41 -2.67; O 162: 1.88 2.25 0.90; O 156: 2.87 -1.57 -0.11; O 110: -2.29 -1.17 -2.11; O 158: -1.38 2.16 2.38; O 169: 2.79 1.51 -1.77; O 87: 0.32 3.20 -1.80; O 113: -1.03 -3.53 -1.04; O 84: 0.82 1.08 -3.59; O 144: -1.93 1.27 -3.09; In 9: -3.20 1.20 2.00; O 163: 1.30 -3.67 0.79; Zn 70: 3.50 -0.64 -1.81", "about_this_form": ["A wider search in r²SCAN has since found a lower form at this site and charge.", "The perfect film here is a lower form of the cell, to which the search for this defect led, though the drawn atoms are the first form's.", "The film doesn't go back once this defect is undone, so its changes include a lasting rearrangement."], "atoms": [{"line": "O 1s of atom 86", "is": "a hydroxyl's O", "neighbours_(and_how_many_O_each_metal_has)": "Ga at 1.93 Å (5 O), Ga at 1.93 Å (4 O); H at 0.970 Å", "from_the_defect_Å": 0.97, "in_the_perfect_film": "Ga at 1.86 Å (4 O), Ga at 1.88 Å (4 O), Zn at 2.08 Å (4 O)", "moved_from_there_Å": 0.48, "initial-state_shift_in_r²SCAN_eV": 1.25, "of_which_the_change_from_the_perfect_film_eV": 1.15, "shift_with_the_hole_eV": {"r²SCAN": 2.1, "LAK": 2.23, "HSE06": 2.14}}, {"line": "Zn 2p of atom 59", "is": "the most changed metal within 4 Å", "neighbours": "O at 1.99, 1.99, 2.01 and 2.08 Å; nearest metal Ga at 2.80 Å", "from_the_defect_Å": 2.92, "in_the_perfect_film": "O at 1.93, 1.99, 2.01 and 2.08 Å; nearest metal In at 3.16 Å", "moved_from_there_Å": 1.28, "initial-state_shift_in_r²SCAN_eV": 0.42, "of_which_the_change_from_the_perfect_film_eV": 0.33, "shift_with_the_hole_eV": {"r²SCAN": 0.3, "LAK": 0.29, "HSE06": 0.28}}], "other_atoms_within_4_Å": {"columns": "the atom (and its neighbours), its distance from the defect in Å, its initial-state shift in r²SCAN, and the change in that from the perfect film, in eV", "rows": ["O 140 (InGaZn) 2.20 0.23 0.29", "Ga 32 (5 O, was 4 O) 2.51 0.43 0.22", "Ga 28 (4 O) 2.52 0.13 0.29", "In 15 (6 O) 3.01 0.13 0.10", "O 141 (Ga3) 3.06 0.30 -0.13", "O 162 (In2Ga2) 3.06 0.18 0.07", "O 156 (InGaZn2) 3.27 0.29 0.18", "O 110 (Ga2Zn) 3.33 -0.20 -0.03", "O 158 (In2Ga) 3.50 -0.02 -0.01", "O 169 (InGa2Zn) 3.63 0.06 0.16", "O 87 (Ga2Zn) 3.68 -0.11 0.01", "O 113 (Ga3) 3.82 0.74 0.08", "O 84 (Ga3Zn, was Ga2Zn) 3.84 -0.18 0.11", "O 144 (InGaZn2) 3.86 0.07 0.09", "In 9 (5 O) 3.96 0.24 -0.01", "O 163 (InGaZn2, was InGaZn) 3.97 0.25 0.36", "Zn 70 (5 O) 3.99 -0.33 0.14"]}, "initial-state_shifts_in_r²SCAN_of_the_cell's_98_O_other_than_a_hydroxyl's": {"mean_change_from_the_perfect_film_of_the_12_within_4_Å_eV": 0.1, "greatest_eV": {"here": 0.87, "at_the_same_sites_in_the_perfect_film": 0.9}, "number_over_+0.8_eV": {"here": 3, "at_the_same_sites_in_the_perfect_film": 2}}, "rough_addition_to_the_shifts_beside_the_defect_if_it_were_alone,_with_no_background_or_free_carriers,_as_a_point_charge_in_the_film's_calculated_static_permittivity_eV": 0.21, "mean_seconds_for_one_hole_on_16_vCPUs,_with_the_last_two_starting_from_r²SCAN's_orbitals": {"the start in PBEsol": 306, "r²SCAN": 490, "LAK": 466, "HSE06": 3165}, "run_times": ["r²SCAN ground state, with core levels and field gradients, in VASP, 2 runs (171 to 172 atoms): 477 to 991 s each on 16 vCPUs (AMD EPYC).", "single points with a core hole in r²SCAN, then LAK, then HSE06, in VASP, 2 runs (172 atoms): 4,386 to 4,473 s each on 16 vCPUs (AMD EPYC, Intel Xeon).", "LAK ground state, with core levels and field gradients, in VASP (172 atoms): 613 s on 16 vCPUs (AMD EPYC).", "HSE06 ground state, with core levels and field gradients, in VASP (172 atoms): 2,741 s on 16 vCPUs (AMD EPYC)."]}